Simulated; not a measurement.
{"formula": "InTaO4", "space_group": "P2/c", "property": "each d shell's own U and V, and the gap and moments with them", "method": {"name": "linear response for U and V, starting from the crystal as relaxed in r²SCAN", "program": "dft", "settings": {"element": "Ta"}, "run_in": "PBEsol+U+V", "as_run": ["The DFT code calculated U and V by linear response in PBEsol, without spin and with no atom moved, and repeated that until they were self-consistent."], "by_quantity": ["band gap: PBEsol with its own U and V"], "in_general": "U, the repulsion within a d shell, and V, that with the ligands' p shells, come from their occupations' response to shifted levels, self-consistently in PBEsol, on the ground state's structure and magnetic order. A U belongs to its functional and orbitals, here the 2+ ions'. Gaps missed measured ones by 0.7 eV on average. A 3d oxide's valence top can be falsely O p, as in LiCoO₂. The DFT code calculates the states, their responses and each U and V. Our own scripts take means, gaps and orbitals' shares from its outputs, and the middle of any V that it gives only as a range.", "caveats": ["U and V are calculated, but the orbitals on which they act were chosen here partly for giving gaps nearer to some measured ones, perhaps including this crystal's."]}, "notes": ["The DFT code calculated U and V by linear response in PBEsol, without spin and with no atom moved, and repeated that until they were self-consistent."], "values": {"mean_U_by_linear_response_in_eV": 3.71, "mean_V_to_the_ligands_by_linear_response_in_eV": 1.02, "band_gap_by_PBEsol+U+V_in_eV": 3.86, "largest_moment_of_an_atom_by_PBEsol+U+V_in_μB": 0, "d_share_of_the_valence-band_top_by_PBEsol+U+V_in_%": 1}, "structure": {"cell": {"a": 4.843, "b": 5.799, "c": 5.168, "beta": 91.31}, "sites": [["In", "2e", 0, 0.1772, 0.25], ["Ta", "2f", 0.5, 0.6733, 0.25], ["O", "4g", 0.2404, 0.1202, 0.5994], ["O", "4g", 0.2856, 0.3969, 0.0633]], "relaxed_in": "r²SCAN", "starting_structure": "a measured one from the Crystallography Open Database"}, "notes_on_the_results": {"notes": ["U: Ta 3.71 eV. V: Ta–O 1.18 eV at 1.89 Å and 0.85 eV at 2.13 Å, with 1.03 eV at lengths between.", "Raising the d levels of one Ta atom drives electrons out of its shell at 0.337 per eV with the potential held, and at 0.162 once the other electrons have responded. U is roughly the difference of those two rates' reciprocals.", "Occupations of the natural d orbitals, out of 1: Ta, 2.65 electrons, 0.33 × 2, 0.24, 0.22 × 2 of each spin.", "Band gap: U and V give 3.86 eV, the same U alone gives 3.84 eV, and plain PBEsol gives 3.63 eV.", "Within 0.3 eV of the k-mesh's band edges, the valence band is 97% O p, and the conduction band 12% O p and 86% other orbitals. Here d is counted on the 2+ ions' orbitals, and the other orbitals are all the rest, such as s bands and the other cations' empty shells."]}, "run_times": {"this_calculation": ["PBEsol+U+V self-consistent Hubbard parameters by DFPT with ground states and bands (12 atoms, 12 k-points, 16-point q-mesh): 4.3 min on 16 vCPUs (Intel Xeon)."]}}